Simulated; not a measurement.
{"formula": "In2Se3", "space_group": "Imm2", "property": "point defect", "of": {"defect": "Zr on In's site"}, "method": {"name": "DD-RSH-CAM supercell at one k-point, with the atoms held where r²SCAN+rVV10 left them after a search in PBEsol, and corrected for its size", "program": "VASP 6.6.1, with our DFT code for the band gap and the permittivities, and pydefect 0.10.1 for the correction", "known_error": "Seventeen donors' levels were 0.19 eV from measured ones on average, but the six deeper than 0.1 eV were 0.4 off and the worst 1.7."}, "notes": ["Charges from +1 to −1 were calculated, in a supercell of 50 atoms whose images lie 12.3 Å apart. There, at one mean-value k-point, away from Γ, VASP relaxed 13 defect structures with PBEsol, and then, with r²SCAN+rVV10, the best at each charge that the defect held. A relaxation stops, often at its first step in the second functional, once it is predicted to gain under 4 meV more in the first or 8 meV in the second, and that gain is counted. One that runs out of steps may have up to 50 meV left. The size correction (after Kumagai and Oba) uses a static permittivity of 9.5 to 16.2 by axis.", "VASP then ran DD-RSH-CAM on four of the defect's structures and on the perfect cell, with the atoms held. Those are the states that were stable in r²SCAN or might become so, with any other spin that lay lowest in PBEsol but that neither of the two could hold, and the hybrid hasn't tested any other charge. The valence-band top is the perfect cell's highest level, moved by r²SCAN's step from its k-point to the true top, and the gap of 1.5 eV is DD-RSH-CAM's by our DFT code. DD-RSH-CAM's share of exact exchange falls from 100% at short range to 14% at long range, which is the inverse of the crystal's electronic permittivity, and is half way between at 0.4 Å.", "Where Zr has a partly filled d or f shell, its levels are less sure, since its structures and spins come from semilocal functionals, and a hybrid too can misplace such a shell.", "Only the nearest neighbours are listed, so longer bonds may be left out.", "A shallow level's depth isn't the hybrid's own, since the model takes its mass and permittivity from the study in r²SCAN."], "caution": "The crystal's structure or ground state is in some doubt; see the notes after the results.", "values": {"host_band_gap_eV": 1.45, "stable_charges": [1, 0], "transition_levels": [{"charges": "+1/0", "above_valence_band_eV": 1.44, "below_conduction_band_eV": 0.01, "kind": "shallow donor"}]}, "structure": {"cell": {"a": 4.084, "b": 12.31, "c": 5.777}, "sites": [["In", "4d", 0, 0.1584, 0], ["Se", "2a", 0, 0, 0.2767], ["Se", "4d", 0, 0.3473, 0.2102]], "relaxed_in": "r²SCAN+rVV10", "starting_structure": "a guess, made by putting other elements into another crystal's structure, and relaxing or resizing it with learned potentials"}, "ground_state": {"method": "r²SCAN+rVV10", "program": "our DFT code", "energy_above_hull_meV_per_atom": 14, "magnetic_order": "none"}, "notes_on_the_results": {"notes": ["As the Fermi level rises through the gap, the defect's charge goes from +1 to 0. (+1/0) is shallow: no deeper state of its electron was found, and a hydrogen-like model with a calculated band mass of 0.15 free-electron masses binds it by roughly 0.015 eV. No negative state was found to be stable in the gap (though the crossing (+1/−1) lies only 0.16 eV inside the conduction band).", "Counting from the valence-band top, the study from r²SCAN+rVV10's energies, in HSE06's gap of 1.1 eV, has (+1/0) shallow, about 0.015 eV from the conduction-band bottom by a hydrogen-like model.", "At a charge of +1, it has 4 Se at 2.48 to 2.60 Å, where In had 4 Se at 2.52 to 2.64 Å.", "The remaining notes are on the crystal's structure and ground state.", "The crystal lies 14 meV per atom above another structure of this formula, one built by analogy with a form of In₂S₃, in space group I4_1/amd.", "Another structure of this formula, a measured one (COD 2106380) in space group P6_1, lies 10 meV per atom below the crystal.", "At its size, the gap in r²SCAN+rVV10 is typically 20 to 40% too narrow, by our tests, and can be under half the real one."]}, "run_times": {"this_property": ["Our DFT code, r²SCAN DFPT permittivity and Born charges with their ground state (5 atoms, 243 k-points, further k-points of its own for the field's response): 41 s on 16 vCPUs (AMD EPYC).", "Our DFT code, RPA@r²SCAN dielectric matrix at one q-point with its ground state (5 atoms, 9 k-points, 1,303 empty bands, 150 eV screening cutoff): 47 s on 16 vCPUs (Intel Xeon).", "Our DFT code, DD-RSH-CAM single point (5 atoms, 135 k-points): 85 s on 16 vCPUs (Intel Xeon).", "Our DFT code, DD-RSH-CAM's screened stand-in single point with band energies (5 atoms, 135 k-points, bands at 1 k-point): 67 s on 16 vCPUs (Intel Xeon).", "Our DFT code, r²SCAN single point, 2 runs (5 atoms): 4 s (64 k-points) and 12 s (243 k-points) on 4 vCPUs.", "Our DFT code, r²SCAN single point with band energies, 2 runs (5 atoms, 144 k-points): 8 s (bands at 8 k-points) and 21 s (bands at 163 k-points) on 4 vCPUs.", "Our DFT code, HSE06 single point with band energies (5 atoms, 135 k-points, bands at 1 k-point): 65 s on 16 vCPUs (Intel Xeon).", "Our DFT code, r²SCAN single point with band energies (5 atoms, 135 k-points, bands at 4 k-points): 9 s on 4 vCPUs (Intel Xeon).", "Our DFT code, r²SCAN DFPT Γ-point phonons, permittivity and Born charges with their ground state (5 atoms, 243 k-points, further k-points of its own for the field's response): 67 s on 16 vCPUs (Intel Xeon).", "pydefect, finite-size charge corrections, 22 runs: 2 to 4 s each on 4 vCPUs, summing to 52 s.", "Its runs, timed or not, include those on the perfect crystal, and the semilocal search for the defect's structures."]}}